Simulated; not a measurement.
{"formula": "AlVTe2O8", "space_group": "P2_1/c", "property": "effective masses", "method": {"name": "r²SCAN+rVV10 without spin–orbit coupling or phonons, as the bare bands' conductivity masses, averaged over each edge's carriers at 300 K", "program": "The DFT code and BoltzTraP2 26.3.1"}, "notes": ["The layers lie in the bc plane.", "A carrier's mass is the harmonic mean over directions.", "The distance to the next band is the least at one k-point, among the states within 0.1 eV of the edge.", "Values are capped at 50 mₑ. A heavier mass is only rough, and the interpolation's noise can make it far too light.", "Coordinates of k are in the reciprocal axes of the conventional cell.", "The remaining notes are on the crystal's structure and ground state.", "In our tests on thirteen oxides of pentavalent V, the gap in r²SCAN was from 13% narrower than the measured one to 30% wider, and more often wider."], "caution": "Some of these results are doubtful; see the notes after them.", "structure": {"cell": {"a": 7.846, "b": 4.8, "c": 17.574, "beta": 113.23}, "sites": [["Al", "4e", 0.011, 0.2498, 0.1758], ["V", "4e", 0.2766, 0.2272, 0.4288], ["Te", "4e", 0.205, 0.6723, 0.0675], ["Te", "4e", 0.3339, 0.7373, 0.7796], ["O", "4e", 0.0332, 0.0798, 0.5796], ["O", "4e", 0.0989, 0.0449, 0.9008], ["O", "4e", 0.0991, 0.5689, 0.2501], ["O", "4e", 0.2226, 0.5675, 0.8624], ["O", "4e", 0.2342, 0.0769, 0.2148], ["O", "4e", 0.3335, 0.1094, 0.5336], ["O", "4e", 0.3738, 0.6116, 0.1795], ["O", "4e", 0.4522, 0.1234, 0.9196]], "relaxed_in": "r²SCAN+rVV10", "starting_structure": "a measured one from the Crystallography Open Database"}, "values": {"electron_mass_mₑ": 3.1, "electron_masses_by_direction_mₑ": {"along a": 1.5, "along b": 3.1, "normal to the ab plane": "over 50"}, "electron_mass_within_layers_mₑ": 4.7, "electron_density_of_states_mass_mₑ": 5.0, "effective_density_of_conduction_states_at_300_K_per_cm3": 2.8e+20, "conduction_bottom_at": "zone-boundary point k = (0.5, 0, −0.5)", "distance_to_the_next_conduction_band_eV": 0.0, "hole_mass_mₑ": 7.8, "hole_masses_by_direction_mₑ": {"at 9° from a": 5.8, "along b": 8.6, "at 9° from the normal to the ab plane": 10}, "hole_mass_within_layers_mₑ": 9.2, "hole_density_of_states_mass_mₑ": 11, "effective_density_of_valence_states_at_300_K_per_cm3": 8.7e+20, "valence_top_at": "near k = (0, 0.29, 0)", "distance_to_the_next_valence_band_eV": 0.0}, "ground_state": {"method": "r²SCAN+rVV10", "program": "dft", "energy_above_hull_meV_per_atom": 1, "magnetic_order": "none"}, "notes_on_the_results": {"notes": ["Electrons, whose edge lies at the zone-boundary point k = (0.5, 0, −0.5): 1.52 mₑ along a, 3.08 along b and 2000 normal to the ab plane, with a harmonic mean of 3.05. Within the layers the mass runs from 3.08 mₑ along b to 9.73 along c, with a harmonic mean of 4.68. Their density-of-states mass, with all bands and valleys, is 4.99 mₑ. Two bands meet at the edge.", "HSE06 puts the conduction bottom near k = (0.47, 0, −0.58), so the electrons' masses may differ from these.", "HSE06 puts the valence top near k = (0.47, 0, −0.58), so the holes' masses may differ from these."], "on_the_method": {"known_error": "We have no test on bands as narrow as its electrons' and holes', whose masses depend strongly on the functional, and whose real carriers often hop as small polarons."}}, "run_times": {"this_property": ["r²SCAN+rVV10 single point with band energies, 7 runs (48 atoms, 18 k-points): from 14 s (bands at 2 k-points) to 2.6 min (bands at 320 k-points) on 16 vCPUs (AMD EPYC), summing to 9.3 min.", "BoltzTraP2, band interpolation and Boltzmann transport (48 atoms, 10 bands, 507 irreducible k-points): 20 s on 4 vCPUs (Intel Xeon).", "Together these used 2.5 vCPU-hours."]}}